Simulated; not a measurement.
{"formula": "BaFeSi4O10", "space_group": "P2_12_12", "property": "piezoelectric response", "method": {"name": "r²SCAN+U (U = 2.5 eV on Fe), from the Berry phases and stresses of strained cells, the Born charges and the vibrations at Γ, at 0 K, with those charges from Berry phases, and with the electronic permittivity in HSE06, in its magnetic order", "program": "dft", "known_error": "In our tests of r²SCAN on three crystals like wurtzite, d₃₃ was 2 to 20% from the measured one, and a soft crystal's coefficients, or those whose electrons' and atoms' parts largely cancel, can be much further off; none of those tests was on a magnet."}, "notes": ["Perturbation theory here doesn't take r²SCAN with spin, so the electronic permittivity, on which k² and g rest in part, is HSE06's. In our tests HSE06's electronic permittivity was 5% below the measured one in MnO, and 7 to 25% below PBEsol+U's in four oxides.", "The coefficients are the independent ones of one domain, in Voigt's notation, with x along a and y in the plane of a and b. e is for a held strain, and d for a free crystal.", "The remaining notes are on the crystal's structure and ground state.", "In our tests on oxides, the gap in r²SCAN with a U missed measured ones by 0.5 eV on average, and was about as often too wide as too narrow.", "r²SCAN+U can choose the wrong magnetic order, or give one to a crystal that really has none."], "caution": "Some of these results are doubtful; see the notes after them.", "values": {"largest_longitudinal_e_C_per_m2": 0.06, "largest_longitudinal_d_pC_per_N": 1.2, "largest_shear_d_pC_per_N": 6.2, "size_of_hydrostatic_d_pC_per_N": 0.0, "largest_longitudinal_g_mV_m_per_N": null, "largest_thickness_coupling_k2_percent": 0.1, "largest_shear_thickness_coupling_k2_percent": 0.6, "largest_clamped_film_e31f_C_per_m2": 0.2, "largest_harvesting_figure_GPa": 0.5, "e_C_per_m2": {"e14": 0.18, "e25": 0.01, "e36": -0.03}, "d_pC_per_N": null, "elastic_constants_GPa": {"C11": 106, "C12": 22.6, "C13": 26.3, "C22": 160, "C23": 42.5, "C33": 81.7, "C44": 29.8, "C55": 14.6, "C66": 52.3}}, "structure": {"cell": {"a": 7.416, "b": 7.564, "c": 8.084}, "sites": [["Ba", "2a", 0, 0, 0.0236], ["Fe", "2b", 0, 0.5, 0.81], ["Si", "4c", 0.1846, 0.2798, 0.3279], ["Si", "4c", 0.2426, 0.6844, 0.2948], ["O", "4c", 0.0274, 0.7194, 0.2731], ["O", "4c", 0.1499, 0.2762, 0.8528], ["O", "4c", 0.1923, 0.2552, 0.5263], ["O", "4c", 0.2259, 0.6266, 0.7769], ["O", "4c", 0.2251, 0.9705, 0.7194]], "relaxed_in": "r²SCAN+U (U = 2.5 eV on Fe)", "starting_structure": "a calculated one from the Materials Project"}, "ground_state": {"method": "r²SCAN+U", "program": "dft", "energy_above_hull_meV_per_atom": 0, "magnetic_order": "ferromagnetic", "kind_of_order_is_decided_in_this_method": false}, "notes_on_the_results": {"notes": ["Strain coefficients, for a free crystal, as calculated but too unsure to count: d₁₄ = 6.2, d₂₅ = 0.5 and d₃₆ = −0.6 pC/N.", "The longitudinal e is largest in size along (x, y, z) = (0.58, 0.58, 0.58), at +0.06 C/m². Of that, +0.03 comes from the electrons with the atoms held, and +0.03 from the atoms' shifts.", "A plate's most nearly longitudinal thickness vibration has a coupling k² of up to 0.1%, with the plate's normal along (x, y, z) = (0.56, 0.42, 0.71). Along it, the static permittivity with the cell held is 7.2, and the stiffness against stretching is 87 GPa. A shear thickness vibration's k² is up to 0.6%, with the normal along (x, y, z) = (0.76, 0.65, 0.00). Its motion is along (x, y, z) = (0.00, 0.00, 1.00), with an e of 0.09 C/m² in size and a stiffness at zero field of 21.1 GPa. The static permittivity along that normal is 8.4.", "In a film that its substrate holds in the plane, the transverse coefficient e₃₁,f, which is the charge on its faces for a stretch in the plane, is up to 0.20 C/m² in size, with the film's normal along (x, y, z) = (0.91, 0.24, 0.34). With that normal, e₃₁,f is −0.20 C/m² for a stretch along (x, y, z) = (0.08, 0.71, −0.70), against +0.12 for one across that. Of the −0.20, −0.02 comes from the electrons with the atoms held, and −0.18 from the atoms' shifts, to which the vibration at 1032 cm⁻¹ (67% O and 33% Si, by kinetic energy) gives −0.20. The harvesting figure e₃₁,f²/ε is up to 0.5 GPa, with the normal along (x, y, z) = (0.88, 0.26, 0.39), where e₃₁,f is 0.19 C/m² in size and the film's relative permittivity is 8.3.", "The strain coefficients d are too unsure to count one by one, since together they would change by more than a quarter with C₁₁, C₂₂, … C₆₆ each 1 GPa stiffer and the vibrations stiffer by their likely error. Most of that change comes from the vibrations, the lowest of which is at 43 cm⁻¹. So stiffened, a plate's largest voltage coefficient g would be 11.9 mV m/N. The largest longitudinal d is less sensitive, and is 1.2 pC/N in size, with the field along (x, y, z) = (0.58, 0.58, 0.58). The largest shear coefficient is less sensitive, and is 6.2 pC/N in size, with the field along a. The crystal isn't polar, so an equal pressure on all sides gives no polarisation.", "Those oversensitive figures came out as follows: a plate's largest g 17.5 mV m/N.", "For comparison, the crystal was relaxed again and calculated wholly in PBEsol, with a U of 3.5 eV on Fe. Its volume there is 0.5% smaller. That gives a largest longitudinal e of 0.14 C/m² and d of 3.3 pC/N, though a small error in the forces would change that d by more than a quarter. That relaxation, and any run in PBEsol with phonons or Berry phases, count in this record's times, but not in its values.", "The remaining notes are on the crystal's structure and ground state.", "The magnetic order is undecided, since the lowest states are too close to rank with confidence.", "The gap depends on the order: in r²SCAN+U and on the same k-points, another state, with opposed spins and no net moment, has a gap that is 0.10 eV wider."]}, "run_times": {"this_property": ["r²SCAN+U finite-difference Γ-point phonons with their ground state (32 atoms, 3×3×3 k-mesh, spin-polarised): 47 min on 16 vCPUs (AMD EPYC).", "r²SCAN+U single point with Berry-phase polarisation (32 atoms, 3×3×3 k-mesh, spin-polarised): 3.4 min on 4 vCPUs (AMD EPYC).", "r²SCAN+U single point with Berry-phase polarisation, 55 runs (32 atoms, spin-polarised): from 80 s (3×3×3 k-mesh) to 3.4 min (48 k-points) on 16 vCPUs (AMD EPYC), summing to 2.0 h.", "HSE06 single point (32 atoms, 8 k-points, spin-polarised): 2.7 min on 16 vCPUs (AMD EPYC).", "HSE06 DFPT permittivity and Born charges with their ground state (32 atoms, 8 k-points, spin-polarised): 17 min on 32 vCPUs (AMD EPYC).", "PBEsol+U single point, 2 runs (32 atoms, 3×3×3 k-mesh, spin-polarised): 35 to 38 s each on 4 vCPUs (AMD EPYC).", "PBEsol+U single point (32 atoms, 96 k-points, spin-polarised): 33 s on 16 vCPUs (AMD EPYC).", "PBEsol+U search for the lowest filling of the orbitals (32 atoms, 8 k-points, spin-polarised, light settings): 51 s on 4 vCPUs (AMD EPYC).", "PBEsol+U relaxation (32 atoms, 3×3×3 k-mesh, spin-polarised, 6 steps): 26 s on 16 vCPUs (AMD EPYC).", "PBEsol+U single point with band energies, 2 runs (32 atoms, 96 k-points, spin-polarised): 37 s (bands at 4 k-points) and 49 s (bands at 36 k-points) on 16 vCPUs (AMD EPYC).", "PBEsol+U DFPT Γ-point phonons, permittivity and Born charges with their ground state (32 atoms, 3×3×3 k-mesh, 4×4×4 k-mesh for the field's response in a reduced basis, spin-polarised): 54 min on 16 vCPUs (AMD EPYC).", "PBEsol+U single point with Berry-phase polarisation (32 atoms, 48 k-points, spin-polarised): 5.4 min on 4 vCPUs (AMD EPYC).", "PBEsol+U single point with Berry-phase polarisation, 6 runs (32 atoms, 48 k-points, spin-polarised): 1.8 to 2.5 min each on 16 vCPUs (AMD EPYC), summing to 13 min.", "Together these used 74 vCPU-hours."]}}